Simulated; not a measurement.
{"formula": "KNdS2", "space_group": "R-3m", "property": "point defect", "of": {"defect": "interstitial H"}, "method": {"name": "HSE06 supercell at one k-point, with the atoms held where r²SCAN+rVV10 left them after a search in PBEsol, and corrected for its size", "program": "VASP 6.6.1, with our DFT code for the band gap and the permittivities, and pydefect 0.10.1 for the correction", "known_error": "Hydrogen's levels were 0.09 eV from measured ones on average in eight semiconductors, though in wide gaps it came out deep where a shallow state is also seen."}, "notes": ["Charges from +1 to −1 were calculated, in a supercell of 48 atoms whose images lie 11.3 Å apart. There, at one mean-value k-point, away from Γ, VASP relaxed ten defect structures with PBEsol, and then, with r²SCAN+rVV10, the best at each charge that the defect held. A relaxation stops, often at its first step in the second functional, once it is predicted to gain under 4 meV more in the first or 8 meV in the second, and that gain is counted. One that runs out of steps may have up to 50 meV left. The size correction (after Kumagai and Oba) uses a static permittivity of 7.2 to 14.5 by axis.", "Only its likeliest places were calculated, so a lower one may have been missed. Only the nearest neighbours are listed, so longer bonds may be left out.", "The remaining notes are on the crystal's structure and ground state.", "Nd is calculated as trivalent, with its 4f electrons held in the core, so their moment and levels are left out. Its PAW file is pslibrary's, regenerated with an added f projector that was set by agreement with VASP.", "The gap in r²SCAN+rVV10 is usually too narrow, but the 4f levels that are left out, above all Pr's and Tb's, can really lie inside a wide gap, and make the real one narrower still."], "caution": "Some of these results are doubtful; see the notes after them.", "structure": {"cell": {"a": 4.17, "c": 21.857}, "sites": [["K", "3a", 0, 0, 0], ["Nd", "3b", 0, 0, 0.5], ["S", "6c", 0, 0, 0.237]], "relaxed_in": "r²SCAN+rVV10", "starting_structure": "a measured one from the Crystallography Open Database"}, "values": {"host_band_gap_eV": 3.13, "stable_charges": [1, -1], "transition_levels": [{"charges": "+1/-1", "above_valence_band_eV": 2.13, "below_conduction_band_eV": 1.0}]}, "ground_state": {"method": "r²SCAN+rVV10", "program": "our DFT code", "energy_above_hull_meV_per_atom": 0, "magnetic_order_without_4f_moments": "none"}, "notes_on_the_results": {"notes": ["VASP then ran HSE06 on four of the defect's structures and on the perfect cell, with the atoms held. Those are the states that were stable in r²SCAN or might become so, and the hybrid hasn't tested any other charge. The valence-band top is the perfect cell's highest level, moved by r²SCAN's step from its k-point to the true top, and the gap of 3.1 eV is HSE06's by our DFT code. The 4f electrons of Nd are held in the core, so any band edge, level or trapping that they would bring is left out.", "As the Fermi level rises through the gap, the defect's charge goes from +1 to −1. (+1/−1) lies 2.13 eV above the valence-band top and 1.00 eV below the conduction-band bottom. It takes more than one electron at once (negative U), and there the charge 0 lies 0.65 eV higher.", "Counting from the valence-band top, the study from r²SCAN+rVV10's energies, in the same gap, has (+1/−1) at 2.05 eV.", "At a charge of +1, it has 1 S at 1.33 Å. At a charge of −1, it has 3 Nd at 2.32 Å, 4 S at 2.59 to 2.71 Å and 1 K at 2.82 Å.", "HSE06 often makes so wide a gap too narrow, by a few tenths of an eV or, in the widest, by over 2 eV, so levels may lie further from one edge or both than is given, and one just inside the true gap may be missed.", "The remaining notes are on the crystal's structure and ground state.", "Learned potentials relaxed some other structures of this formula and put them higher, and DFT didn't calculate them, so one may still be lower."]}, "run_times": {"this_property": ["Our DFT code, r²SCAN single point, 2 runs (4 atoms): 9 s (108 k-points) and 13 s (392 k-points) on 4 vCPUs (Intel Xeon).", "Our DFT code, r²SCAN single point with band energies, 3 runs (4 atoms): from 6 s (108 k-points, bands at 8 k-points) to 12 s (196 k-points, bands at 4 k-points) on 4 vCPUs (Intel Xeon), summing to 28 s.", "Our DFT code, HSE06 single point (4 atoms, 108 k-points): 22 s on 16 vCPUs (Intel Xeon).", "Our DFT code, r²SCAN DFPT Γ-point phonons, permittivity and Born charges with their ground state (4 atoms, 108 k-points, 144-point k-mesh for the field's response in a reduced basis, 400-point k-mesh for the sum of the electric susceptibility): 4.4 min on 4 vCPUs (Intel Xeon).", "pydefect, finite-size charge corrections, 17 runs: 2 to 3 s each on 4 vCPUs, summing to 48 s.", "Its runs, timed or not, include those on the perfect crystal, and the semilocal search for the defect's structures."]}}